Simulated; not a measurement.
{"formula": "Au3SnSb3", "space_group": "P-1", "property": "Bader charges", "method": {"name": "r²SCAN+rVV10, with Bader's analysis of the density", "program": "our DFT code", "known_error": "In our tests on over 100 crystals, our DFT code's and VASP's mean charges of an element differed by 0.01 e in the median, and by about 0.3 e at most, in perchlorates, where our DFT code's match a calculation with all the electrons."}, "notes": ["Sites are numbered by element in the order of the structure's list, and are given only where an element's atoms differ by 0.05 e or more.", "A Bader charge is not an oxidation state: in a salt it's usually smaller, and in an alloy it also counts how the atoms share the space.", "Our own script averages the atoms' charges, and gives any maximum of the density on a bond between two like atoms of a non-metal or metalloid to those atoms.", "Electrons between the atoms, as in an electride, count as an atom's unless the density has a maximum there.", "The values leave out spin–orbit coupling."], "structure": {"cell": {"a": 6.964, "b": 7.706, "c": 8.336, "alpha": 117.25, "beta": 97.4, "gamma": 108.56}, "sites": [["Au", "2i", 0.1898, 0.1553, 0.3845], ["Au", "2i", 0.2147, 0.861, 0.8057], ["Au", "2i", 0.3061, 0.5085, 0.0886], ["Sn", "2i", 0.4381, 0.2455, 0.172], ["Sb", "2i", 0.127, 0.7723, 0.0789], ["Sb", "2i", 0.1956, 0.5333, 0.4335], ["Sb", "2i", 0.2775, 0.1752, 0.7198]], "relaxed_in": "r²SCAN+rVV10", "starting_structure": "a calculated one from the Alexandria database"}, "values": {"mean_charges_e": {"Au": -0.64, "Sn": 0.71, "Sb": 0.4}, "charges_of_unlike_sites_e": {"Au1": -0.61, "Au2": -0.67, "Au3": -0.65, "Sb1": 0.47, "Sb2": 0.3, "Sb3": 0.44}, "mean_basin_volumes_Å3": {"Au": 25.1, "Sn": 21.8, "Sb": 27.0}}, "ground_state": {"method": "r²SCAN+rVV10", "program": "our DFT code", "energy_above_hull_meV_per_atom": 134, "magnetic_order": "none"}, "run_times": {"this_property": ["Our DFT code, r²SCAN+rVV10 single point with Bader charges (14 atoms, 252 k-points): 45 s on 16 vCPUs (Intel Xeon)."]}}